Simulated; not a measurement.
{"material": "amorphous La₀.₆Y₀.₄O₀.₉₁N₀.₃₉ on GaN", "family": "amorphous insulators on GaN and silicon carbide", "design": {"channel": "GaN", "host": "La", "guest": "Y", "share": 0.4, "nitrogen": 0.3}, "what": "one cell of amorphous La₀.₆Y₀.₄O₀.₉₁N₀.₃₉", "formula": "La24Y16N16O36", "method": "Quenched from the melt with the learned potential PET-MAD, which also gave the vibrations, and relaxed with its cell in r²SCAN (our DFT code). The gap with vibrations is from one snapshot, so its difference from the gap at rest is noisy. A gap is at Γ. It passes over one filled level for every 20 anions, and up to as many empty ones that are spread over fewer than ten atoms. The optical permittivity is from r²SCAN in VASP.", "check_against_measurements": {"summary": "Barriers for holes were compared with 18 photoemission values from three groups, mostly of simple oxides on GaN. A change of insulator within one group's values was 0.63 eV off, against 1.03 eV for predicting no change, but among the metal oxides alone it was hardly better than predicting no change. Barriers for electrons failed the same check (1.6 eV off, no better than no change), and oxynitrides, the interface's own dipole and the other properties are unchecked.", "properties": {"barrier for holes": {"bar": "missed, with an error in a change of 0.63 eV, where 0.5 was allowed and predicting no change gives 1.03", "least_change_taken_as_resolved": "0.65 eV"}}, "failed": {"barrier for electrons": "an error in a change of 1.63 eV, against a bar of 0.50 and 1.60 for predicting no change"}}, "known_limit": "Against 12 measured cases on GaN and SiC, ten of this method's conduction edges were within about 0.8 eV, as often high as low. MgO's was about 3 eV too low, and that of an oxide of Al and Ti 1.5 eV too high. So a change in the barrier for electrons between insulators was no better than predicting none.", "caveats": ["By our own rule, a cell is partly crystallised if its cations' strongest Bragg peak is over half a perfect crystal's. Glassy ones have 0.15 to 0.4 of it, and some lie between.", "The hybrid's gaps of these glasses can miss those of real films by about 2 eV either way. Silica's is 9.9 eV against a measured 8.9 (Afanas'ev and Stesmans, 2000), and MgO's barriers on GaN are 2.3 eV for holes and 0.1 for electrons, against a measured 1.2 and 2.8 (Supardan and colleagues, 2019)."], "quench_ps": 13.8, "partly_crystallised": false, "density_g_cm3": 5.203, "optical_permittivity_zz": 4.499, "gap_ev": {"r2scan": 1.779, "hse06": 2.47, "dielectric_dependent_pbe0": 3.003, "dielectric_dependent_pbe0_with_vibrations": 3.03}, "cations": {"La": {"anions_around": 5.375, "median_bond_angstrom": 2.439}, "Y": {"anions_around": 4.875, "median_bond_angstrom": 2.26}}, "largest_force_left_ev_angstrom": 0.05, "structure_from_learned_potential": {"lattice_angstrom": [[12.046, 0.0, 0.0], [0.0, 12.046, 0.0], [0.0, 0.0, 12.046]], "sites_fractional": [["La", 0.0989, 0.493, 0.5732], ["La", 0.2751, 0.3385, 0.3593], ["N", 0.199, 0.3924, 0.708], ["N", 0.1254, 0.0545, 0.9905], ["La", 0.3805, 0.6598, 0.4574], ["O", 0.1715, 0.5418, 0.1407], ["Y", 0.8552, 0.3962, 0.6892], ["O", 0.1239, 0.1281, 0.6866], ["La", 0.6265, 0.7317, 0.7166], ["Y", 0.4945, 0.205, 0.4957], ["O", 0.1189, 0.7808, 0.1399], ["N", 0.2885, 0.0108, 0.2515], ["La", 0.0074, 0.9086, 0.0291], ["Y", 0.5912, 0.8163, 0.4192], ["O", 0.8592, 0.0259, 0.9425], ["N", 0.8586, 0.0382, 0.6158], ["O", 0.406, 0.8519, 0.0506], ["La", 0.1898, 0.006, 0.8044], ["N", 0.4609, 0.8137, 0.2871], ["N", 0.9538, 0.5945, 0.9713], ["Y", 0.7846, 0.3115, 0.2861], ["N", 0.6229, 0.623, 0.3898], ["O", 0.5268, 0.5754, 0.6863], ["N", 0.5785, 0.9015, 0.7941], ["N", 0.6221, 0.309, 0.4012], ["O", 0.1287, 0.4692, 0.3708], ["N", 0.9009, 0.9749, 0.1785], ["O", 0.0532, 0.0179, 0.443], ["Y", 0.8047, 0.5893, 0.3936], ["O", 0.9765, 0.5309, 0.7284], ["La", 0.9795, 0.1909, 0.9673], ["La", 0.4746, 0.9975, 0.9382], ["Y", 0.5341, 0.2723, 0.0549], ["La", 0.7509, 0.0076, 0.7756], ["La", 0.0837, 0.4311, 0.8612], ["La", 0.3651, 0.4906, 0.7446], ["N", 0.2708, 0.6066, 0.6063], ["N", 0.3659, 0.092, 0.7955], ["O", 0.6041, 0.1219, 0.6502], ["Y", 0.4837, 0.0048, 0.2584], ["O", 0.6666, 0.3577, 0.142], ["La", 0.3364, 0.4747, 0.0487], ["Y", 0.2762, 0.2311, 0.6687], ["O", 0.4052, 0.4746, 0.4076], ["O", 0.2724, 0.912, 0.6301], ["O", 0.5117, 0.7917, 0.5755], ["O", 0.2442, 0.5752, 0.8933], ["O", 0.0404, 0.7406, 0.6385], ["O", 0.7532, 0.7009, 0.1491], ["La", 0.9266, 0.868, 0.541], ["La", 0.2554, 0.1486, 0.1153], ["O", 0.7592, 0.8938, 0.4268], ["O", 0.1361, 0.2279, 0.2558], ["O", 0.9782, 0.3355, 0.5782], ["O", 0.9315, 0.3145, 0.8381], ["O", 0.2319, 0.7491, 0.3596], ["N", 0.5222, 0.0255, 0.4395], ["Y", 0.8108, 0.8414, 0.2561], ["O", 0.7912, 0.5168, 0.557], ["La", 0.2455, 0.0074, 0.4442], ["Y", 0.5547, 0.2491, 0.7784], ["O", 0.4775, 0.571, 0.1226], ["La", 0.0891, 0.6548, 0.2977], ["La", 0.0478, 0.3894, 0.1922], ["Y", 0.9909, 0.1036, 0.2828], ["O", 0.4472, 0.3208, 0.648], ["Y", 0.9432, 0.6956, 0.7918], ["O", 0.4634, 0.1138, 0.1052], ["O", 0.6214, 0.1505, 0.9314], ["O", 0.8968, 0.2249, 0.1467], ["Y", 0.1212, 0.6595, 0.0048], ["N", 0.3062, 0.1934, 0.4865], ["La", 0.7538, 0.075, 0.0961], ["N", 0.8723, 0.4792, 0.2505], ["Y", 0.9899, 0.1574, 0.5579], ["O", 0.812, 0.8047, 0.7238], ["O", 0.0855, 0.7931, 0.8715], ["O", 0.9208, 0.7329, 0.3701], ["O", 0.6806, 0.3552, 0.71], ["La", 0.7244, 0.089, 0.4782], ["La", 0.6064, 0.455, 0.5578], ["Y", 0.2906, 0.8376, 0.1994], ["La", 0.2144, 0.7481, 0.7095], ["N", 0.8719, 0.1818, 0.3911], ["La", 0.5533, 0.7489, 0.1309], ["O", 0.6538, 0.9358, 0.1846], ["O", 0.4561, 0.3613, 0.9176], ["O", 0.3839, 0.3349, 0.1775], ["Y", 0.8147, 0.5483, 0.0884], ["La", 0.5465, 0.4649, 0.2778], ["O", 0.1244, 0.3179, 0.0231], ["La", 0.4648, 0.9742, 0.6448]]}, "structure_after_r2scan": {"lattice_angstrom": [[12.267, 0.103, 0.025], [0.103, 12.169, 0.274], [0.025, 0.274, 11.887]], "sites_fractional": [["La", 0.1026, 0.4857, 0.574], ["La", 0.2803, 0.3512, 0.3478], ["N", 0.2, 0.3844, 0.7133], ["N", 0.1139, 0.0483, 0.9882], ["La", 0.383, 0.6683, 0.461], ["O", 0.1842, 0.5335, 0.1335], ["Y", 0.8571, 0.4069, 0.696], ["O", 0.1353, 0.1214, 0.6586], ["La", 0.6222, 0.7267, 0.7254], ["Y", 0.5009, 0.2124, 0.4952], ["O", 0.1213, 0.777, 0.1376], ["N", 0.2765, 0.0091, 0.2587], ["La", 0.9961, 0.9052, 0.0324], ["Y", 0.5961, 0.8286, 0.4133], ["O", 0.8506, 0.0269, 0.9425], ["N", 0.8601, 0.0353, 0.6232], ["O", 0.4022, 0.8429, 0.0572], ["La", 0.1818, 0.0011, 0.7997], ["N", 0.4512, 0.8196, 0.2979], ["N", 0.9706, 0.5973, 0.9717], ["Y", 0.7822, 0.3052, 0.2868], ["N", 0.6414, 0.6505, 0.3426], ["O", 0.5149, 0.5795, 0.6734], ["N", 0.5712, 0.8932, 0.7954], ["N", 0.6279, 0.3258, 0.4097], ["O", 0.1231, 0.4627, 0.3692], ["N", 0.9, 0.9778, 0.1853], ["O", 0.0468, 0.0196, 0.4467], ["Y", 0.8066, 0.5866, 0.3893], ["O", 0.9819, 0.5352, 0.7262], ["La", 0.9683, 0.1883, 0.9698], ["La", 0.4658, 0.9891, 0.9384], ["Y", 0.5192, 0.2557, 0.063], ["La", 0.7487, 0.9907, 0.7815], ["La", 0.0874, 0.4325, 0.8693], ["La", 0.3617, 0.4851, 0.7394], ["N", 0.263, 0.6033, 0.6035], ["N", 0.3538, 0.079, 0.794], ["O", 0.6008, 0.1247, 0.6515], ["Y", 0.4682, 0.0068, 0.2633], ["O", 0.6671, 0.248, 0.1588], ["La", 0.3594, 0.4896, 0.0435], ["Y", 0.2808, 0.2283, 0.6698], ["O", 0.4127, 0.4894, 0.3977], ["O", 0.2785, 0.9064, 0.6197], ["O", 0.5246, 0.7947, 0.5729], ["O", 0.2524, 0.5798, 0.8862], ["O", 0.0393, 0.7535, 0.638], ["O", 0.7716, 0.7374, 0.1153], ["La", 0.9325, 0.8748, 0.5323], ["La", 0.2362, 0.1435, 0.1107], ["O", 0.7631, 0.8951, 0.4324], ["O", 0.1366, 0.2286, 0.2638], ["O", 0.9682, 0.3372, 0.5841], ["O", 0.9325, 0.3292, 0.8485], ["O", 0.2333, 0.731, 0.3547], ["N", 0.5256, 0.0334, 0.4382], ["Y", 0.8106, 0.8406, 0.2581], ["O", 0.7797, 0.5294, 0.5643], ["La", 0.2358, 0.0315, 0.4518], ["Y", 0.5618, 0.246, 0.7825], ["O", 0.5132, 0.5703, 0.1049], ["La", 0.0926, 0.6477, 0.2937], ["La", 0.0421, 0.3855, 0.1893], ["Y", 0.987, 0.105, 0.2826], ["O", 0.4528, 0.3196, 0.6524], ["Y", 0.9491, 0.6987, 0.7911], ["O", 0.4335, 0.1088, 0.1002], ["O", 0.6073, 0.1371, 0.9373], ["O", 0.9106, 0.2325, 0.1527], ["Y", 0.1342, 0.6635, 0.0015], ["N", 0.3171, 0.2089, 0.4828], ["La", 0.7419, 0.0767, 0.1021], ["N", 0.8576, 0.4794, 0.239], ["Y", 0.9811, 0.1612, 0.5591], ["O", 0.8049, 0.7956, 0.742], ["O", 0.0888, 0.7966, 0.8686], ["O", 0.9216, 0.7237, 0.3638], ["O", 0.6854, 0.3566, 0.7231], ["La", 0.7252, 0.0839, 0.4831], ["La", 0.6089, 0.4537, 0.5689], ["Y", 0.2863, 0.8388, 0.2057], ["La", 0.2132, 0.7451, 0.7036], ["N", 0.8689, 0.1797, 0.3942], ["La", 0.5596, 0.752, 0.1477], ["O", 0.6457, 0.9346, 0.2044], ["O", 0.4565, 0.361, 0.9203], ["O", 0.404, 0.3508, 0.18], ["Y", 0.8265, 0.5791, 0.0796], ["La", 0.5541, 0.4708, 0.2795], ["O", 0.1152, 0.3055, 0.0249], ["La", 0.4641, 0.9713, 0.6395]]}, "run_times": ["r²SCAN and HSE06 on the channel's crystal in our DFT code (4 atoms): 11 s on 16 vCPUs (Intel Xeon).", "melt, quench and vibrations of the glass with PET-MAD, 6 runs (92 atoms): 1,525 to 1,939 s each on 4 vCPUs (AMD EPYC).", "r²SCAN relaxation of the glass in our DFT code, 6 runs (92 atoms): 209 to 1,640 s each on 16 vCPUs (AMD EPYC, Intel Xeon).", "levels of the glass in our DFT code, once with HSE06 and twice with dielectric-dependent PBE0, 6 runs (92 atoms): 271 to 1,135 s each on 16 vCPUs (AMD EPYC, Intel Xeon).", "melt and quench of the insulator on the channel with PET-MAD, 10 runs (275 atoms): 902 to 1,723 s each on 16 vCPUs (AMD EPYC).", "r²SCAN relaxation of the stack in our DFT code, 10 runs (365 atoms): 651 to 1,930 s each on 16 vCPUs (AMD EPYC, Intel Xeon)."]}